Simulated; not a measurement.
{"step": "O–H → H on another O, sought towards the channel's middle, in a cell of charge +1", "site": "one of the stack's own O atoms", "place": "6.1 Å into the amorphous Al₂O₃ from interface 2, SnO(001) over amorphous Al₂O₃", "stack": "amorphous Al₂O₃ on SnO(001)", "series": ["a proton's hop in amorphous Al₂O₃, towards the channel's middle, in a stack of amorphous Al₂O₃ on SnO(001), by its depth at interface 2, SnO(001) over amorphous Al₂O₃"], "model": "The clean cell has 221 atoms and is 10.7 × 10.7 Å in the plane. It repeats 15 Å of SnO and 13 Å of amorphous Al₂O₃, with no vacuum. The periodic stack has 15 Å of SnO(001), at its own lattice, and 13 Å of amorphous Al₂O₃, with two abrupt interfaces and no hydrogen. The glass was melted and quenched between the crystal's faces, with springs to keep the crystal whole, on the learned potential NEP89, and then annealed on the learned potential PET-MAD, while a restraint kept the layers from polarising along the normal. This one was chosen from 8 that r²SCAN+rVV10 relaxed, by their energies, gaps, built-in fields and odd coordinations. r²SCAN+rVV10 aged it by keeping whichever of 350 local disturbances lowered it, and relaxed its atoms and its period. Every Sn keeps its four O neighbours, and the outer ones' lone pairs face the glass. Three of those bond to Al, at 2.65 to 2.96 Å, and no other bond crosses. The disorder of so small a cell leaves a built-in field of about 0.2 V/nm in the SnO, in r²SCAN+rVV10. It is one model of many possible local structures.", "method": "Plane-wave PAW DFT in our DFT code, with waves that fade out about a cutoff of 510 eV and end at 561, the one k-point (¼, ¼, ¼) and 0.01 eV of Gaussian smearing. A model of springs sketched routes for this step, with its possible partners and the sides from which they meet. A learned potential followed those, and proposed 3 routes. The meta-GGA r²SCAN took a single point at each one's top, and relaxed the ends of the lowest 2, with all atoms free in a fixed lattice. It ran a climbing-image nudged elastic band of five inner images on 1 of them. The screened hybrid HSE06 then relaxed that route's ends and band again. The values in the double range-separated hybrid HISS are single points on HSE06's structures. In this stack r²SCAN has rVV10 and HSE06 has D3(BJ), and the others have no dispersion. A charge's periodic images are removed by this study's own solution of Komsa and Pasquarello's model for layered dielectrics. A band edge is the bulk's in the same functional, lined up by the potential in its layer. Every functional's start, top and end were solved with a search for lower electronic states. This is one step at one site of one model, and another mechanism can be lower. The energies have no vibrations, tunnelling or temperature.", "known_errors": "Against 10 measured activation energies of H₂'s reaction with dangling bonds and of the H's loss, with zero-point terms, HSE06 was 0.35 eV off on average (16% of their size). That missed our marks, but beat predicting no change between like cases. The others' mean misses were: HISS 0.36 eV (17%), r²SCAN 0.39 eV (18%). At the Si and Ge of a channel, its barriers counted from H₂ in the gas were on average 0.33 eV too low (21%), and its energies to free an H atom 0.48 eV too high (18%). Some of the measured barriers count from H₂ dissolved in the oxide, which could move that first error by 0.1 eV (6%) either way. Those are all in Si, SiGe, SiC or SiO₂, and no other material's, passivant's or step's energy was checked. In 162 cases drawn at random, a wider search from another seed found a top over 0.1 eV lower in r²SCAN for 11, by up to 1.05 eV (65% of its barrier). In 124 cases, VASP's r²SCAN barrier on the same structures differed by 0.01 eV on average (0.9%).", "conventions": "The reaction energy is the end's less the start's. Each is this route's own local minimum, with the reactants or the products side by side, and their lowest form can lie well under it. Atoms keep their numbers in the clean stack, but for added ones and the site's own H, which follow those, and z runs across the layers. Each near atom is given in one periodic image, so a bond may cross the cell's edge. An IAO charge is an atom's charge in our DFT code's intrinsic atomic orbitals. This thin cell's gap is wider than the bulk's, so it can hold a carrier on atoms that it would leave in a thick layer.", "bonds_in_HSE06": {"broken": ["Al117–O148", "O155–H222"], "formed": ["O148–H222"]}, "barrier_eV": {"HSE06": 0.21, "HISS": 0.22, "r²SCAN": 0.21}, "reverse_barrier_eV": {"HSE06": 0.93, "HISS": 0.99, "r²SCAN": 0.93}, "reaction_energy_eV": {"HSE06": -0.72, "HISS": -0.77, "r²SCAN": -0.73}, "agreement_of_the_functionals": {"spread_of_the_barrier": "0.01 eV, or 5% of HSE06's barrier", "all_give_the_reaction_energy_one_sign": true}, "paths": {"HSE06": {"distance_along_it_angstrom": [0.0, 0.45, 1.04, 1.48, 1.9, 2.31, 2.74], "uncorrected_energy_eV": [0.0, 0.09, 0.2, -0.2, -0.53, -0.68, -0.74], "lengths_angstrom": {"Al117–O148": [1.97, 2.17, 2.75, 2.93, 2.87, 2.78, 2.64], "O148–H222": [2.25, 1.99, 1.46, 1.02, 0.97, 0.96, 0.97], "O155–H222": [0.98, 0.98, 1.05, 1.48, 1.86, 2.18, 2.39]}}, "r²SCAN": {"distance_along_it_angstrom": [0.0, 0.45, 0.96, 1.37, 1.84, 2.31, 2.68], "uncorrected_energy_eV": [0.0, 0.09, 0.19, -0.12, -0.53, -0.71, -0.75], "lengths_angstrom": {"Al117–O148": [1.98, 2.19, 2.69, 2.9, 2.86, 2.75, 2.63], "O148–H222": [2.25, 1.97, 1.51, 1.06, 0.97, 0.97, 0.97], "O155–H222": [0.98, 0.98, 1.04, 1.42, 1.87, 2.23, 2.41]}}}, "hydrogen's_vibrations_in_r²SCAN": {"moving_atoms_with_all_others_held": ["H222"], "harmonic_modes_per_cm": {"start": [859, 1038, 3345], "top": [881, 1223, 2349], "end": [723, 857, 3558]}, "note": "The top's unstable mode needs atoms that are held here, so it isn't among these, and the top's zero-point term keeps a mode too many.", "zero_point_energy_to_add_eV": {"barrier": {"H": -0.049, "D": -0.035}, "reverse_barrier": {"H": -0.042, "D": -0.03}, "reaction_energy": {"H": -0.006, "D": -0.005}}}, "rates": {"about": "Estimates as (kT/h) exp(−barrier/kT), with any zero-point term above, and with no entropy or tunnelling. They are for atoms that already lie as at that end, so the supply of a reactant isn't in them. A barrier under 0.15 eV has none, nor has a path with no top between its ends, or an end that is held or that lies over a dip. The isotope ratio is from the harmonic partition functions of the modes above. An error of 0.1 eV is a factor of 18 at 125 °C, and of 6 at 400 °C.", "forward at 125 °C": {"log10_per_second": {"HSE06": 10.9, "HISS": 10.8, "r²SCAN": 10.9}, "spread_in_decades": 0.1, "rate_over_that_with_D_for_every_moving_H": 1.5}, "forward at 400 °C": {"log10_per_second": {"HSE06": 11.9, "HISS": 11.9, "r²SCAN": 11.9}, "spread_in_decades": 0.0, "rate_over_that_with_D_for_every_moving_H": 1.3}, "reverse at 125 °C": {"log10_per_second": {"HSE06": 1.7, "HISS": 0.9, "r²SCAN": 1.7}, "spread_in_decades": 0.8, "rate_over_that_with_D_for_every_moving_H": 1.5}, "reverse at 400 °C": {"log10_per_second": {"HSE06": 6.5, "HISS": 6.0, "r²SCAN": 6.5}, "spread_in_decades": 0.5, "rate_over_that_with_D_for_every_moving_H": 1.3}}, "electrons_in_HSE06": {"gap of SnO, eV": 0.24, "start": {"iao_charges": {"H222": 0.4, "O148": -0.92, "O155": -0.72}}, "top": {"iao_charges": {"H222": 0.39, "O148": -0.93, "O155": -0.77}}, "end": {"iao_charges": {"H222": 0.39, "O148": -0.77, "O155": -0.89}}}, "ends_in_HSE06": {"start": [{"atom": "H222", "bonds_angstrom": {"O155": 0.978}}, {"atom": "O148", "bonds_angstrom": {"Al125": 1.772, "Al116": 1.788, "Al117": 1.967}, "bond_angles_degrees": [91.1, 114.0, 115.1]}, {"atom": "O155", "bonds_angstrom": {"H222": 0.978, "Al125": 1.969, "Al127": 2.015, "Al126": 2.141}, "bond_angles_degrees": [96.3, 98.1, 99.7, 106.9, 120.0, 131.3]}], "end": [{"atom": "H222", "bonds_angstrom": {"O148": 0.966}}, {"atom": "O148", "bonds_angstrom": {"H222": 0.966, "Al116": 1.816, "Al125": 1.865}, "bond_angles_degrees": [103.3, 114.4, 118.0]}, {"atom": "O155", "bonds_angstrom": {"Al125": 1.822, "Al127": 1.85, "Al126": 1.884}, "bond_angles_degrees": [101.6, 124.8, 131.6]}]}, "near_atoms_in_HSE06_angstrom": {"start": {"H222": [0.31, 0.38, 0.14], "O155": [0.56, -0.02, -0.71], "O148": [-0.88, -1.3, 1.07], "Al125": [0.07, -1.88, -0.31], "Al126": [-0.66, 1.15, -2.03], "Al116": [0.08, -0.7, 2.45], "O153": [0.63, 1.01, 2.02], "O220": [-2.09, 0.21, -1.39], "Al127": [2.32, 0.81, -1.24], "O165": [1.79, -1.4, 1.93], "O180": [2.23, 2.17, -0.06], "O195": [-1.18, -2.52, -1.45], "O161": [1.21, 1.57, -2.46], "Al128": [2.19, 1.76, 1.65], "O163": [1.24, -2.52, -1.69], "Al100": [-3.27, 0.7, -0.18], "O159": [3.35, -0.38, -0.38], "O172": [-2.84, 0.96, 1.52], "O162": [0.51, -3.41, 0.64], "O175": [-0.16, -2.4, 3.16], "Al117": [-1.65, -2.73, 2.17], "O187": [-3.03, -1.65, 2.6], "O193": [-2.72, -3.4, 0.83]}, "top, those over 0.1 Å from the start": {"H222": [0.0, 0.0, 0.0], "O155": [0.53, 0.05, -0.91], "O148": [-0.66, -0.98, 0.86], "Al125": [0.12, -1.93, -0.4], "O153": [0.72, 1.05, 2.16], "O175": [-0.22, -2.38, 3.04], "Al117": [-1.78, -2.93, 2.44], "O193": [-2.65, -3.41, 0.91]}, "end, those over 0.1 Å from the start": {"H222": [-1.21, -0.3, 0.48], "O155": [0.64, -0.08, -1.03], "O148": [-0.75, -1.05, 0.9], "Al125": [0.24, -1.78, -0.5], "Al126": [-0.54, 1.06, -1.96], "O153": [0.69, 1.06, 2.15], "O220": [-2.06, 0.16, -1.3], "O161": [1.29, 1.65, -2.53], "O163": [1.31, -2.61, -1.81], "O162": [0.58, -3.3, 0.55], "O175": [-0.23, -2.36, 3.01], "Al117": [-1.8, -2.92, 2.45], "O193": [-2.67, -3.39, 0.92]}}, "run_times": ["r²SCAN relaxation in our DFT code (221 atoms): 80 s on 16 vCPUs (AMD EPYC).", "r²SCAN single point with a search for lower states in our DFT code, 4 runs (221 to 222 atoms): 106 to 219 s each on 16 vCPUs (AMD EPYC, Intel Xeon).", "sketches of the reaction's routes from a model of springs: 3 s on 2 vCPUs (Intel Xeon).", "searches for saddles and their ends with a learned potential, and not DFT (222 atoms): 18 s on one shared H100.", "r²SCAN single point in our DFT code, 3 runs (222 atoms): 56 to 88 s each on 16 vCPUs (AMD EPYC 9755, Intel Xeon).", "r²SCAN relaxation of a reaction's end in our DFT code, 4 runs (222 atoms): 84 to 154 s each on 16 vCPUs (AMD EPYC, Intel Xeon).", "r²SCAN elastic band in our DFT code (222 atoms): 768 s on 16 vCPUs (AMD EPYC).", "HSE06 relaxation in our DFT code (221 atoms): 338 s on 16 vCPUs (AMD EPYC).", "HSE06 single point with a search for lower states in our DFT code (221 atoms): 36 s on one H200.", "HSE06 relaxation of a reaction's end in our DFT code, 2 runs (222 atoms): 401 to 591 s each on 16 vCPUs (Intel Xeon, Intel Xeon 6975P-C).", "HSE06 elastic band in our DFT code (222 atoms): 3,100 s on 32 vCPUs (AMD EPYC 9755).", "HSE06 single point with a search for lower states in our DFT code, 3 runs (222 atoms): 699 to 2,724 s each on 32 vCPUs (AMD EPYC, Intel Xeon).", "HISS single point with a search for lower states in our DFT code, 3 runs (222 atoms): 973 to 2,105 s each on 32 vCPUs (AMD EPYC, Intel Xeon).", "HISS single point with a search for lower states in our DFT code (221 atoms): 60 s on one H200.", "r²SCAN displacements of hydrogen in our DFT code, 3 runs (222 atoms): 172 to 204 s each on 16 vCPUs (AMD EPYC, Intel Xeon)."]}